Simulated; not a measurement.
{"formula": "LuGa2", "space_group": "Imma", "property": "electron–phonon coupling and superconductivity", "method": {"name": "Harmonic phonons and their coupling to the electrons by linear response in r²SCAN, without spin–orbit coupling, and then the isotropic Eliashberg equations, with an assumed μ* of 0.13, the conventional value (arXiv:cond-mat/9604124), which we take at the phonons' root mean square energy", "program": "dft", "known_error": "In our tests on 39 superconductors it gave 0.3 to 5.5 times the measured transition temperature, and typically 1.3 times, on 20 its λ was typically 1.5 times the value inferred from experiment, and a few metals that hardly superconduct, or don't, got transitions of up to 12 K."}, "notes": ["The mesh of phonons stands for a supercell 12 Å wide. The electrons' smearing of 0.4 eV, with which the phonons were calculated, can hide a weak charge-density wave. For the sums over the Fermi surface, the phonons and their coupling were interpolated onto a much denser mesh.", "Our own script gets the gap at 0 K, which is Δ and not 2Δ, from the isotropic transition by Mitrović's fit, the coherence length from that gap, and the penetration depth from λ and the plasma energy, as means over directions for a crystal without defects."], "caution": "Some of these results are doubtful; see the notes after them.", "values": {"electron_phonon_coupling_lambda": 0.43, "lambda_by_the_element_that_moves": {"Lu": 0.16, "Ga": 0.28}, "three_lowest_branches_share_of_lambda_percent": 20, "most_strongly_coupled_share_of_the_zone_that_gives_half_of_lambda_percent": 44, "superconducting_temperature_K": 0.45, "superconducting_temperature_at_other_mu_star_K": {"0.10": 0.93, "0.16": 0.18}, "superconducting_temperature_anisotropic_K": 0.55, "superconducting_temperature_by_mcmillans_formula_K": 0.52, "superconducting_temperature_by_allen_and_dynes_formula_K": 0.53, "superconducting_gap_meV": 0.069, "london_penetration_depth_nm": 51, "coherence_length_nm": 1300, "sommerfeld_coefficient_with_phonon_enhancement_mJ_per_K2_per_mol_of_formula_units": 4.4, "states_of_both_spins_at_fermi_level_per_eV_per_atom": 0.43, "plasma_energy_eV": 4.7, "root_mean_square_fermi_speed_1e6_m_per_s": 0.61, "coupling_weighted_logarithmic_mean_phonon_energy_meV": 14, "coupling_weighted_root_mean_square_phonon_energy_meV": 16, "lambda_times_mean_square_phonon_energy_meV2": 110, "phonon_energy_below_which_half_of_lambda_lies_meV": 14, "highest_phonon_energy_meV": 28}, "structure": {"cell": {"a": 4.152, "b": 6.812, "c": 8.028}, "sites": [["Lu", "4e", 0, 0.25, 0.0609], ["Ga", "8h", 0, 0.0505, 0.6599]], "relaxed_in": "r²SCAN", "starting_structure": "a calculated one from the Materials Project"}, "ground_state": {"method": "r²SCAN", "program": "dft", "energy_above_hull_meV_per_atom": 0, "magnetic_order": "none"}, "notes_on_the_results": {"notes": ["The anisotropic transition temperature is from equations that let the gap vary over the Fermi surface, and follow the density of states away from the Fermi level. At a quarter of that temperature, the middle 90% of the states at the Fermi level have gaps of 0.052 to 0.101 meV, a spread of 62% of their mean. With a transition under 1 K, that spread is unsure, and isn't among the values.", "With an eighth of the points on the mesh for the Fermi surface, λ comes out within 1%, and the transition within 0.1 K. The full mesh's density of states is within 3% of the converged one. The phonons' own mesh wasn't refined. At q = (0, 0.5, 0.5) and q = (0.5, 0, 0.5) in the reciprocal axes of the cell that is given, where a distortion would double the primitive cell, the phonons are merely interpolated, so an instability there could be missed."]}, "run_times": {"this_property": ["r²SCAN single point, 2 runs (6 atoms): 8 s (96 k-points) and 20 s (768 k-points) on 4 vCPUs (Intel Xeon).", "r²SCAN relaxation (6 atoms, 360 k-points, 5 steps): 18 s on 4 vCPUs (Intel Xeon).", "r²SCAN DFPT electron–phonon coupling with its ground state, Boltzmann resistivity and Eliashberg equations (6 atoms, 432 k-points, 16-point q-mesh, 8,192-point fine k- and q-mesh): 3.2 h on 60 vCPUs (Intel Xeon).", "Together these used 191 vCPU-hours."]}}